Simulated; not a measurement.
{"formula": "NaCaBeCl5", "space_group": "C2/c", "property": "band gap", "method": {"name": "HSE06, without phonons or spin–orbit coupling, but for the values that name the coupling", "program": "dft"}, "values": {"band_gap_eV": 6.81, "gap_type": "direct", "valence_top_at": "Γ", "conduction_bottom_at": "Γ", "least_direct_gap_eV": 6.81, "band_gap_with_spin_orbit_eV": 6.81}, "structure": {"cell": {"a": 8.467, "b": 10.822, "c": 9.377, "beta": 113.74}, "sites": [["Na", "4e", 0, 0.3566, 0.25], ["Ca", "4a", 0, 0, 0], ["Be", "4e", 0, 0.6807, 0.25], ["Cl", "4e", 0, 0.1094, 0.25], ["Cl", "8f", 0.1343, 0.2131, 0.6594], ["Cl", "8f", 0.1589, 0.432, 0.9242]], "relaxed_in": "r²SCAN+rVV10", "starting_structure": "a calculated one from the Alexandria database"}, "ground_state": {"method": "r²SCAN+rVV10", "program": "dft", "energy_above_hull_meV_per_atom": 39, "band_gap_eV": 6.04, "magnetic_order": "none"}, "notes_on_the_results": {"notes": ["Spin–orbit coupling doesn't change the gap in r²SCAN on this structure, and so is taken not to change HSE06's."], "on_the_method": {"known_error": "In our tests on 19 halides to which it gave over 6 eV, HSE06 was 2 eV narrower than the measured gap on average."}}, "run_times": {"this_property": ["HSE06 single point with band energies (16 atoms, 18 k-points, bands at 4 k-points): 19 s on 16 vCPUs (Intel Xeon).", "r²SCAN single point (16 atoms, 30 k-points): 18 s on 4 vCPUs (Intel Xeon).", "r²SCAN single point (16 atoms, 96 k-points): 10 s on 16 vCPUs (Intel Xeon).", "r²SCAN single point with band energies (16 atoms, 30 k-points, bands at 72 k-points): 12 s on 16 vCPUs (Intel Xeon).", "r²SCAN single point with band energies (16 atoms, 30 k-points, bands at 5 k-points): 15 s on 4 vCPUs (Intel Xeon).", "r²SCAN+SOC single point with band energies (16 atoms, 30 k-points, with a search for the band edges over many further k-points): 29 s on 16 vCPUs (Intel Xeon).", "Together these used 21 vCPU-minutes.", "Of these, the runs added for a study of the band edges with spin–orbit coupling (methods run: r²SCAN, r²SCAN+SOC) used 16 vCPU-minutes.", "A calculation may also rest on runs that weren't added for it."]}}